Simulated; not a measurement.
{"formula": "AgSb4Te7", "space_group": "P-3m1", "property": "orbital make-up of the electronic states", "method": {"name": "r²SCAN+rVV10, with Löwdin's projections of the states", "program": "our DFT code", "known_error": "In our tests on 61 crystals, our DFT code and VASP agreed within 0.05 eV on a centre and 1 point on a share nine times in ten, but another choice of orbitals often changes a share by 10 to 60% of itself, and typically moves a centre by 0.1 eV, or by 0.3 for an early metal's d and 0.7 for a metal's p."}, "notes": ["Our DFT code projects the states on free atoms' orbitals, made orthogonal by Löwdin's method, and our own script averages over energy, so counts and shares are approximate.", "A shell's centre is the mean energy of the middle 80% of its filled states, over all its element's atoms, and its marks are the means around their 10% and 90% points. Its count includes its share of the bonds, so a formally empty shell has one too.", "Energies are from the Fermi level, and states are counted down to −12 eV, or −17 for Sb 5s, Sb 5p, Te 5s and Te 5p. A shell may have gaps between its marks, so its centre is a mean and needn't be a level. Weight in a distant band can pull a mark far out, and the centre too.", "Densities of states are of both spins, and are converged to about 5%, except beside narrow peaks and in dips. Those at the Fermi level are averaged over about 0.1 eV, so beside a steep edge they take in its tail.", "The rest of the states lies in shells that aren't named, such as most elements' outer s, or in no orbital, as between the atoms. Most metals' empty p shells aren't projected on, so their neighbours' counts and shares take in part of that weight.", "These states are calculated without spin–orbit coupling, which would split Sb 5p and Te 5p."], "structure": {"cell": {"a": 4.249, "c": 23.917}, "sites": [["Ag", "1a", 0, 0, 0], ["Sb", "2d", "1/3", "2/3", 0.1475], ["Sb", "2d", "1/3", "2/3", 0.4165], ["Te", "1b", 0, 0, 0.5], ["Te", "2c", 0, 0, 0.2195], ["Te", "2d", "1/3", "2/3", 0.6552], ["Te", "2d", "1/3", "2/3", 0.9323]], "relaxed_in": "r²SCAN+rVV10", "starting_structure": "a calculated one from the Alexandria database"}, "values": {"filled_shells": {"Ag 4d": {"electrons_per_atom": 9.8, "centre_eV": -4.33, "lower_mark_eV": -5.0, "upper_mark_eV": -3.1}, "Sb 5s": {"electrons_per_atom": 1.9, "centre_eV": -9.06, "lower_mark_eV": -12.5, "upper_mark_eV": -2.3}, "Sb 5p": {"electrons_per_atom": 2.8, "centre_eV": null, "lower_mark_eV": null, "upper_mark_eV": -1.9}, "Te 5s": {"electrons_per_atom": 1.9, "centre_eV": -11.19, "lower_mark_eV": -12.6, "upper_mark_eV": -6.8}, "Te 5p": {"electrons_per_atom": 4.3, "centre_eV": -2.73, "lower_mark_eV": -5.9, "upper_mark_eV": -0.7}}, "states_at_the_fermi_level_per_eV_per_atom": 0.35, "mean_states_per_eV_per_atom_in_ranges_from_the_fermi_level": {"−1.5 to 0 eV": 0.59, "−0.3 to 0 eV": 0.28, "0 to 0.3 eV": 0.28, "0 to 1.5 eV": 0.32}, "shares_at_the_fermi_level_percent": {"Te 5p": 73, "Sb 5s": 13, "Sb 5p": 6, "Ag 4d": 4, "Te 5s": 1, "the rest": 2}, "states_at_the_fermi_level_per_eV_per_atom_of_its_element": {"Ag 4d": 0.19, "Sb 5s": 0.14, "Sb 5p": 0.064, "Te 5s": 0.007, "Te 5p": 0.44}}, "ground_state": {"method": "r²SCAN+rVV10", "program": "our DFT code", "energy_above_hull_meV_per_atom": 0, "magnetic_order": "none"}, "notes_on_the_results": {"notes": ["Part of Sb 5p lies far down, among the s bands, which pull its lower mark down to −9.6 eV, and can pull its centre too, which comes out at −4.00 eV, so neither is given as a value.", "Within 1.5 eV of the Fermi level the density of states, per eV and atom and averaged over about 0.1 eV, is highest (0.79) at +1.15 eV. Unaveraged, it is under 0.002, as in a gap or a very light band, from about +0.29 to +0.74 eV.", "The remaining notes are on the crystal's structure and ground state.", "The ground state's Fermi level lies about 0.3 eV below a gap of about 0.4 eV, with 1 hole between them for every 12 atoms."]}, "run_times": {"this_property": ["Our DFT code, r²SCAN+rVV10 single point with density of states (12 atoms, 300 k-points, 972-point k-mesh for the density of states): 43 s on 16 vCPUs (AMD EPYC)."]}}